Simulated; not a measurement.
{"material": "amorphous SiO₂/largely crystalline HfO₂ with an oxide layer of 75% Mo and 25% La", "family": "dipole layers between amorphous silica and largely crystalline hafnia", "design": {"dopant": "Mo", "codopant": "La", "share": 25}, "added_cations_1e14_per_cm2": {"La": 1.81, "Mo": 5.44}, "method": "Learned potentials made this structure. NEP89 quenched the two films, and PET-MAD relaxed them, and then, with every mass set to 25 u, melted the middle of the stack at 5000 K, held it at 3200 K for 4.5 ps, cooled it to 1400 K in 9 ps and then to 100 K, and relaxed it. r²SCAN at 500 eV (PAW, Γ point, dipole correction) then relaxed it for up to 12 steps, towards 0.12 eV/Å. Atoms tagged 0 stayed where the potentials put them, and those tagged 2 moved as one body. The undoped stacks' and crystalline oxides' values were calculated beforehand in the DFT code, with the same PAW files. A threshold shift is the vacuum step of a blank, which is the same stack with a layer of HfO₂, less this stack's.", "check_against_measurements": "This method missed its check: for six elements, differences between mean shifts were 0.32 V off, where 0.25 was allowed and predicting no change gives 0.44. That supports a large change's direction, and not its size. The other quantities are unchecked. No measured shift was compared for Mo.", "limits": "There is no silicon channel, gate metal or fixed charge, and the layer was put at the interface by hand. The potentials have no explicit long-range electrostatics. PET-MAD's energies favour large dipoles more than r²SCAN's do, so it probably exaggerates differences between layers. The slab's free faces can set its gap. The melt's height is fixed by an assumed volume for each oxide, which the added thickness mostly repeats.", "note": "This is one small glass. Its step scatters from glass to glass by 0.6 to 1.2 V, depending on the layer, so only the mean of many is a prediction. A state's shares are as the DFT code divides it among the atoms, and another division would give other shares.", "zero_of_the_shifts": "The blank only adds HfO₂ to HfO₂, which should shift nothing, yet its vacuum step lies 0.26 ± 0.05 V from that of the stack with no layer, for an unknown cause. So the zero of these shifts is unsure by about that much, and those from the blank were mostly more negative than the measured ones.", "threshold_shift_of_all_cells_V": {"mean": -0.326, "standard_error": 0.084, "cells": 125, "mean_from_the_stack_with_no_layer": -0.053}, "r2SCAN": {"vacuum_step_hafnia_less_silica_eV": -3.163, "slab_gap_eV": 0.968, "highest_filled_state_shares": {"Si": 0.04, "O": 0.95, "Hf": 0.0, "Mo": 0.0, "La": 0.01}, "lowest_empty_state_shares": {"Si": 0.0, "O": 0.38, "Hf": 0.03, "Mo": 0.58, "La": 0.01}, "threshold_shift_V": 1.767, "largest_force_left_eV_per_angstrom": 0.203, "dopants": {"La": {"effective_coordination_number": 5.42, "oxygen_bond_angstrom": 2.407, "share_of_its_oxygens_on_Si": 0.21, "share_of_its_oxygens_on_Hf": 0.29}, "Mo": {"effective_coordination_number": 4.1, "oxygen_bond_angstrom": 1.799, "share_of_its_oxygens_on_Si": 0.07, "share_of_its_oxygens_on_Hf": 0.5}}, "Si_O_Si_bridges": 47, "oxygens_on_one_Si": 3, "O_O_bonds": 0}, "structure_from_the_learned_potentials": {"cell_angstrom": [10.5, 10.5, 30.0], "elements": "Si O O Si O O O O O O O O O O Si O O O O Si O Si O Si O O O Si O O Si O Si Si O O O O O Si O O Si Si Si Si Si O O O O O O Si Si O O O Si Si Si Si O O O O O O Si Si O O O O Hf O O Hf Hf O O Hf O O O O O Hf Hf O O Hf Hf O O Hf O O O O O Hf O O O Hf Hf Hf O O Hf O O O Hf O O O O O O O O Hf O Hf Hf Hf Hf O O O O O O O O Hf Hf Hf Hf O O O Mo Mo Mo O O O Mo O O La O O O O O La O Mo O O O O O O O O Mo O O", "tags": "10011111001101001000000010101101100110010001010000011001001111001111100122122122222111111222112121112121222112121222112211221121211122121222111111111111111111111111111111111", "positions_angstrom": [[5.479, 5.18, 9.689], [6.033, 1.217, 6.094], [3.886, 8.082, 8.41], [3.135, 3.359, 10.736], [4.728, 4.284, 15.423], [10.446, 5.175, 9.562], [10.322, 0.301, 9.626], [6.935, 4.579, 10.068], [4.447, 2.524, 7.82], [1.002, 2.716, 5.057], [3.351, 2.687, 12.183], [6.771, 1.759, 9.798], [8.086, 0.843, 7.779], [1.553, 7.824, 9.569], [3.244, 1.565, 8.35], [6.092, 9.52, 7.626], [2.033, 4.504, 10.824], [9.304, 9.105, 7.828], [6.905, 5.936, 5.822], [1.547, 9.244, 5.661], [5.449, 5.414, 8.073], [9.769, 4.477, 8.289], [0.288, 3.91, 7.189], [2.596, 6.413, 5.784], [6.411, 0.379, 12.062], [10.462, 9.365, 5.381], [7.943, 10.054, 10.035], [6.982, 0.121, 6.796], [2.996, 7.506, 11.785], [4.443, 4.05, 10.143], [2.14, 1.703, 5.672], [10.043, 4.343, 15.168], [4.57, 7.116, 11.982], [4.805, 9.402, 8.597], [7.857, 9.764, 5.728], [8.86, 3.271, 8.939], [0.591, 6.53, 11.669], [8.753, 5.523, 7.599], [1.642, 5.239, 5.186], [2.666, 1.288, 12.647], [5.622, 3.816, 5.921], [9.032, 7.354, 5.765], [8.516, 5.862, 6.035], [7.614, 0.844, 11.065], [4.952, 2.414, 6.27], [0.084, 0.1, 11.261], [9.152, 8.893, 6.193], [4.192, 6.049, 5.764], [2.104, 0.169, 5.12], [2.278, 7.878, 5.079], [9.487, 4.816, 5.174], [2.761, 2.093, 9.774], [0.73, 9.139, 11.607], [5.515, 5.344, 6.437], [2.284, 7.912, 8.161], [5.091, 9.617, 10.161], [2.138, 6.531, 7.339], [2.01, 1.713, 7.308], [8.948, 10.354, 8.807], [1.493, 7.769, 11.188], [0.511, 5.012, 11.086], [7.629, 3.122, 9.994], [3.814, 0.082, 8.188], [1.738, 9.137, 7.264], [10.24, 4.078, 12.11], [1.2, 1.118, 11.903], [5.175, 6.503, 10.588], [3.71, 0.103, 12.251], [5.121, 9.95, 11.75], [0.465, 4.179, 5.599], [3.65, 2.209, 5.322], [5.304, 8.486, 12.43], [7.272, 10.082, 24.877], [2.024, 3.071, 24.894], [7.544, 8.302, 20.818], [2.024, 10.076, 24.882], [4.468, 6.568, 24.943], [2.247, 8.374, 20.848], [5.896, 3.071, 23.403], [9.712, 3.075, 24.94], [7.272, 3.079, 24.87], [0.651, 10.077, 23.41], [9.713, 6.578, 24.934], [0.952, 6.6, 21.295], [3.633, 8.373, 19.276], [0.906, 10.004, 21.134], [0.623, 1.381, 19.439], [4.922, 2.849, 19.591], [10.319, 3.284, 19.517], [2.024, 6.578, 24.893], [4.468, 3.066, 24.938], [0.654, 3.078, 23.419], [2.459, 4.787, 20.864], [9.393, 3.076, 17.613], [10.037, 4.826, 23.125], [7.51, 7.113, 17.601], [2.06, 8.324, 22.93], [1.116, 4.917, 19.315], [3.418, 10.089, 21.092], [4.218, 4.781, 19.56], [7.308, 8.326, 22.925], [10.172, 6.566, 19.682], [10.035, 8.327, 23.119], [8.728, 6.641, 21.169], [2.063, 4.829, 22.937], [8.566, 8.326, 24.507], [3.316, 1.319, 24.516], [7.64, 1.139, 20.851], [8.694, 2.83, 20.664], [7.31, 4.834, 22.921], [4.833, 10.078, 19.603], [4.467, 10.069, 24.941], [1.798, 2.127, 16.9], [9.713, 10.076, 24.933], [8.563, 1.326, 24.504], [7.307, 1.327, 22.919], [8.749, 10.0, 20.849], [4.418, 6.56, 17.77], [10.036, 1.33, 23.12], [4.78, 1.32, 23.119], [4.81, 10.103, 17.515], [7.159, 8.775, 16.56], [4.786, 4.822, 23.128], [3.316, 8.318, 24.516], [0.942, 3.167, 21.275], [7.504, 4.942, 20.775], [8.564, 4.826, 24.508], [10.252, 10.014, 19.133], [5.898, 10.072, 23.408], [6.162, 8.256, 19.216], [6.633, 5.797, 19.005], [6.124, 6.559, 21.264], [2.06, 1.331, 22.931], [4.784, 8.32, 23.125], [9.039, 4.916, 19.445], [7.273, 6.578, 24.887], [3.422, 2.988, 21.056], [0.654, 6.577, 23.416], [5.902, 6.572, 23.413], [3.319, 4.82, 24.521], [2.2, 1.293, 20.796], [6.166, 9.919, 21.282], [0.606, 10.077, 17.364], [6.168, 3.266, 21.158], [1.433, 0.886, 15.792], [7.901, 2.128, 17.519], [5.863, 5.238, 14.635], [4.525, 8.04, 15.543], [9.301, 6.928, 14.4], [3.622, 1.297, 19.262], [10.144, 6.041, 15.561], [8.073, 2.536, 11.485], [3.474, 6.618, 20.898], [9.234, 2.68, 13.523], [6.781, 6.112, 15.994], [7.67, 1.74, 15.885], [2.332, 1.49, 14.212], [5.641, 0.039, 14.744], [9.42, 6.45, 17.278], [2.394, 8.25, 17.012], [9.158, 0.481, 11.986], [5.515, 9.41, 15.989], [10.324, 1.066, 15.09], [7.044, 4.162, 13.974], [4.936, 6.068, 13.204], [8.812, 8.125, 19.075], [1.318, 6.621, 15.695], [6.142, 1.171, 19.538], [8.504, 0.725, 18.591], [2.58, 9.943, 15.699], [4.817, 6.658, 19.425], [6.509, 3.146, 18.066], [0.95, 8.193, 19.222]]}, "structure_after_r2SCAN": {"cell_angstrom": [10.5, 10.5, 30.0], "elements": "Si O O Si O O O O O O O O O O Si O O O O Si O Si O Si O O O Si O O Si O Si Si O O O O O Si O O Si Si Si Si Si O O O O O O Si Si O O O Si Si Si Si O O O O O O Si Si O O O O Hf O O Hf Hf O O Hf O O O O O Hf Hf O O Hf Hf O O Hf O O O O O Hf O O O Hf Hf Hf O O Hf O O O Hf O O O O O O O O Hf O Hf Hf Hf Hf O O O O O O O O Hf Hf Hf Hf O O O Mo Mo Mo O O O Mo O O La O O O O O La O Mo O O O O O O O O Mo O O", "tags": "10011111001101001000000010101101100110010001010000011001001111001111100122122122222111111222112121112121222112121222112211221121211122121222111111111111111111111111111111111", "positions_angstrom": [[5.52, 5.174, 9.673], [6.033, 1.217, 6.094], [3.886, 8.082, 8.41], [3.165, 3.373, 10.715], [4.797, 3.992, 15.097], [10.427, 5.196, 9.558], [10.315, 0.275, 9.629], [6.976, 4.572, 10.058], [4.447, 2.524, 7.82], [1.002, 2.716, 5.057], [3.275, 2.729, 12.197], [6.724, 1.776, 9.776], [8.086, 0.843, 7.779], [1.548, 7.827, 9.569], [3.244, 1.565, 8.35], [6.092, 9.52, 7.626], [2.092, 4.55, 10.714], [9.304, 9.105, 7.828], [6.905, 5.936, 5.822], [1.547, 9.244, 5.661], [5.449, 5.414, 8.073], [9.769, 4.477, 8.289], [0.288, 3.91, 7.189], [2.596, 6.413, 5.784], [6.385, 0.405, 12.027], [10.462, 9.365, 5.381], [7.917, 10.054, 10.0], [6.982, 0.121, 6.796], [3.038, 7.494, 11.762], [4.517, 4.039, 10.206], [2.14, 1.703, 5.672], [10.158, 4.094, 15.099], [4.617, 7.119, 11.909], [4.805, 9.402, 8.597], [7.857, 9.764, 5.728], [8.877, 3.246, 8.901], [0.643, 6.522, 11.678], [8.753, 5.523, 7.599], [1.642, 5.239, 5.186], [2.611, 1.316, 12.633], [5.622, 3.816, 5.921], [9.032, 7.354, 5.765], [8.516, 5.862, 6.035], [7.58, 0.836, 11.006], [4.952, 2.414, 6.27], [0.069, 0.048, 11.247], [9.152, 8.893, 6.193], [4.192, 6.049, 5.764], [2.104, 0.169, 5.12], [2.278, 7.878, 5.079], [9.487, 4.816, 5.174], [2.789, 2.084, 9.792], [0.78, 9.131, 11.631], [5.515, 5.344, 6.437], [2.284, 7.912, 8.161], [5.061, 9.624, 10.17], [2.138, 6.531, 7.339], [2.01, 1.713, 7.308], [8.945, 10.35, 8.788], [1.531, 7.762, 11.178], [0.576, 5.031, 11.031], [7.64, 3.105, 9.935], [3.814, 0.082, 8.188], [1.738, 9.137, 7.264], [10.366, 4.057, 12.063], [1.134, 1.131, 11.903], [5.224, 6.535, 10.518], [3.67, 0.134, 12.257], [5.09, 9.972, 11.748], [0.465, 4.179, 5.599], [3.65, 2.209, 5.322], [5.312, 8.494, 12.415], [7.266, 9.743, 24.534], [2.018, 2.732, 24.551], [7.559, 7.954, 20.502], [2.018, 9.737, 24.539], [4.462, 6.229, 24.6], [2.266, 8.018, 20.517], [5.89, 2.732, 23.06], [9.706, 2.736, 24.597], [7.266, 2.74, 24.527], [0.645, 9.738, 23.067], [9.707, 6.239, 24.591], [0.954, 6.235, 20.95], [3.715, 8.026, 18.998], [0.92, 9.63, 20.837], [0.608, 1.018, 19.23], [4.914, 2.567, 19.296], [10.347, 2.92, 19.036], [2.018, 6.239, 24.55], [4.462, 2.727, 24.595], [0.648, 2.739, 23.076], [2.408, 4.461, 20.509], [9.163, 2.559, 17.338], [10.031, 4.487, 22.782], [7.501, 6.928, 17.279], [2.054, 7.985, 22.587], [1.122, 4.579, 18.918], [3.417, 9.757, 20.746], [4.194, 4.471, 19.204], [7.302, 7.987, 22.582], [10.178, 6.224, 19.312], [10.029, 7.988, 22.776], [8.723, 6.272, 20.808], [2.057, 4.49, 22.594], [8.56, 7.988, 24.164], [3.31, 0.98, 24.172], [7.7, 0.753, 20.512], [8.67, 2.497, 20.25], [7.304, 4.495, 22.578], [4.847, 9.764, 19.262], [4.461, 9.73, 24.598], [1.493, 1.962, 16.929], [9.707, 9.738, 24.59], [8.557, 0.987, 24.161], [7.301, 0.988, 22.576], [8.77, 9.612, 20.742], [4.441, 6.257, 17.445], [10.03, 0.99, 22.777], [4.774, 0.98, 22.776], [4.698, 9.768, 17.201], [7.154, 8.572, 16.219], [4.78, 4.484, 22.785], [3.31, 7.979, 24.173], [0.902, 2.879, 20.91], [7.533, 4.577, 20.391], [8.558, 4.487, 24.164], [10.258, 9.653, 18.906], [5.892, 9.733, 23.065], [6.189, 7.959, 18.877], [6.655, 5.558, 18.692], [6.121, 6.229, 20.941], [2.054, 0.992, 22.588], [4.778, 7.981, 22.782], [9.068, 4.567, 19.072], [7.267, 6.238, 24.543], [3.39, 2.685, 20.749], [0.648, 6.238, 23.073], [5.896, 6.234, 23.07], [3.313, 4.48, 24.178], [2.214, 0.975, 20.479], [6.169, 9.666, 20.907], [0.625, 9.811, 17.16], [6.157, 2.891, 20.852], [1.307, 0.75, 15.696], [7.619, 1.692, 17.522], [5.929, 4.994, 14.368], [4.504, 7.876, 15.216], [9.261, 6.6, 14.17], [3.669, 0.981, 18.975], [10.19, 5.817, 15.34], [8.165, 2.467, 11.382], [3.49, 6.274, 20.577], [9.444, 2.537, 13.322], [6.784, 5.882, 15.753], [7.208, 1.078, 16.013], [2.185, 1.546, 14.196], [5.474, -0.1, 14.457], [9.434, 6.241, 17.033], [2.445, 8.091, 16.665], [9.141, 0.379, 11.98], [5.506, 9.228, 15.658], [10.207, 0.799, 15.003], [7.161, 3.968, 13.729], [5.018, 5.996, 13.064], [8.846, 7.864, 18.814], [1.342, 6.47, 15.427], [6.255, 0.875, 19.018], [8.538, 0.298, 18.52], [2.478, 9.852, 15.414], [4.829, 6.325, 19.1], [6.414, 3.029, 17.899], [1.007, 7.827, 18.892]]}, "run_times": ["melt and quench of 2 cells with the learned potential PET-MAD, 64 runs (173 atoms): 2,351 to 5,609 s each on 4 vCPUs (AMD EPYC, Intel Xeon).", "r²SCAN relaxation, 127 runs (173 atoms): 161 to 933 s each on 16 vCPUs (AMD EPYC, Intel Xeon).", "HSE06 single point, 4 runs (173 atoms): 524 to 1,061 s each on 16 vCPUs (AMD EPYC, Intel Xeon)."]}